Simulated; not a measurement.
{"formula": "NiNb2O6", "space_group": "Pbcn", "property": "relaxed structure and ground state", "method": {"name": "rVV10", "program": "VASP 6.6.1", "in_general": "The crystal is relaxed with density functional theory in VASP, a plane-wave PAW code, using rVV10, a nonlocal van der Waals functional, with spin. DFT starts from a learned potential's guess (PET-MAD or PET-OMat) where that lies near the starting structure, and from the starting structure too where the guess goes far. A few collinear magnetic orders are tried wherever a moment survives, and the relaxation keeps the starting symmetry unless such an order lowers it. All this is at 0 K, for perfectly ordered crystals, without zero-point energy, spin–orbit coupling or a Hubbard U. VASP gives the energies, forces and stresses, and our own optimiser moves the atoms and the cell, with the stress corrected for the finite cutoff.", "caveats": ["This functional's exchange is a GGA's, which makes a magnetic insulator's gap far too narrow, or closes it. In our test rev-vdW-DF2 gave NiCl₂ 1.0 eV, where HSE06 gave 4.2."]}, "notes": ["This functional's exchange is a GGA's, which makes a magnetic insulator's gap far too narrow, or closes it. In our test rev-vdW-DF2 gave NiCl₂ 1.0 eV, where HSE06 gave 4.2."], "caution": "Some of these results are doubtful; see the notes after them.", "structure": {"cell": {"a": 14.116, "b": 5.76, "c": 5.082}, "sites": [["Ni", "4c", 0, 0.1524, 0.25], ["Nb", "8d", 0.1584, 0.3188, 0.7442], ["O", "8d", 0.078, 0.115, 0.9121], ["O", "8d", 0.093, 0.3914, 0.4194], ["O", "8d", 0.2442, 0.3771, 0.0749]], "relaxed_in": "rVV10", "starting_structure": "a measured one from the Crystallography Open Database", "before_relaxation": {"space_group": "Pbcn", "cell": {"a": 14.032, "b": 5.687, "c": 5.033}, "sites": [["Ni", "4c", 0, 0.1554, 0.25], ["Nb", "8d", 0.1591, 0.319, 0.745], ["O", "8d", 0.079, 0.117, 0.912], ["O", "8d", 0.094, 0.391, 0.425], ["O", "8d", 0.243, 0.378, 0.078]]}}, "values": {"volume_Å3_per_atom": 11.48, "density_g_per_cm3": 5.47, "formation_energy_eV_per_atom": -2.45, "band_gap_eV": 1.43, "least_direct_gap_eV": 1.48, "magnetic_order": "antiferromagnetic", "net_spin_moment_μB_per_formula_unit": 0.0, "largest_atomic_spin_moment_μB": 1.54}, "measured": ["Measured at an unlisted temperature: a = 14.032 Å, b = 5.687 Å and c = 5.033 Å (Wichmann and Müller-Buschbaum, Zeitschrift für anorganische und allgemeine Chemie, 1983; COD 2002316). The relaxed volume is 2.9% larger. In the measured cell, the relaxed fractional coordinates put every atom within 0.04 Å of its measured place."], "notes_on_the_results": {"notes": ["Relaxed NiNb₂O₆: space group Pbcn, 36 atoms in the primitive cell, 11.48 Å³ per atom, 5.47 g/cm³", "Neighbours: Ni has 6 O (2 at 2.05, 2 at 2.07 and 2 at 2.09 Å) [NiO₆ octahedron, angles 83 to 98°]. Nb has 6 O at 1.84 to 2.30 Å [NbO₆ octahedron, uneven bonds, angles 77 to 105°]. O1 has 1 Nb at 1.84 Å and 2 Ni at 2.05 and 2.07 Å. O2 has 2 Nb at 1.94 and 2.10 Å and 1 Ni at 2.09 Å. O3 has 3 Nb (1 at 1.98, 1 at 2.10 and 1 at 2.30 Å). The shortest Ni–Ni distance is 3.09 Å, Nb–Nb 3.29 Å and Ni–Nb 3.50 Å.", "Formation energy: −2.450 eV per atom, from ferromagnetic fcc Ni (space group Fm-3m), bcc Nb (space group Im-3m) and O₂ molecules.", "Magnetism: undecided, since the lowest states are too close to rank with confidence. One has a net moment of 2.0 μB per formula unit, and the results here are for another, which is antiferromagnetic, with no net moment. Spins are parallel out to 5.76 Å, and opposed in all of the Ni–Ni pairs at 7.59 Å and in all at 7.62 Å. The spins form alternating (100) layers, 7.1 Å apart. The moments within atomic spheres, whose radii are about 0.4 of each atom's shortest bond and so grow with it, are Ni ±1.54, O1 ±0.08, O2 ±0.03 μB.", "No state is clearly lower than this one, of those found from 12 collinear starts. On the structure relaxed from parallel spins, rougher runs with fewer k-points give the states these energies in meV per Ni, by the share of Ni–Ni pairs that are opposed: none at 3.09 Å, all at 4.74 Å, none at 5.08 Å and half at 7.59 Å, −2.5; none at 3.09 Å, none at 4.74 Å, none at 5.08 Å and half at 7.59 Å, −0.6; half at 3.09 Å, half at 4.74 Å, all at 5.08 Å and half at 7.59 Å, −0.1; parallel, 0; this order (none at 3.09 Å, none at 4.74 Å, none at 5.08 Å and all at 7.59 Å), +0.1; all at 3.09 Å, all at 4.74 Å, none at 5.08 Å and half at 7.59 Å, +0.5. With the full k-points, and relaxed only where that promised a gain, this state lies 0.3 meV per Ni below parallel spins. Relaxing this order promised next to no gain, so its structure is the one to which the parallel start relaxed. The gap depends on the order: in rVV10 and on the same k-points, the other state, with a net moment of 2.0 μB per formula unit, has a gap that is 0.06 eV narrower. The list leaves out further states, from +0.6 up.", "Band gap (rVV10): 1.43 eV, indirect, from a point near k = (0.15, 0, 0.31) to Γ. The least direct gap is 1.48 eV, at a point near k = (0.25, 0.03, 0.25). Here k is in the reciprocal axes of the conventional cell."]}, "run_times": {"this_calculation": ["The learned potential PET-OMat, first guess at the structure, which DFT may not use (36 atoms): 10 s on 4 vCPUs (AMD EPYC).", "VASP, rVV10 single point, 22 runs: from 2.7 min (36 atoms, 16 k-points, spin-polarised, light settings) to 3.5 h (72 atoms, 32 k-points, spin-polarised) on 32 vCPUs, summing to 9.2 h.", "The learned potential PET-OMat, finite-difference Hessian to precondition DFT's relaxation (36 atoms): 13 s on 4 vCPUs (AMD EPYC).", "VASP, rVV10 relaxation (36 atoms, 12 k-points, spin-polarised, 4 steps): 21 min on 32 vCPUs (AMD EPYC).", "VASP, rVV10 single point with band energies (36 atoms, 72 k-points, bands at 114 k-points, spin-polarised): 83 min on 32 vCPUs (AMD EPYC).", "Together these used 349 vCPU-hours."]}}